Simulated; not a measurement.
{"formula": "MgNbN2", "space_group": "I4_1/amd", "property": "band gap", "method": {"name": "HSE06, without phonons or spin–orbit coupling", "program": "dft", "known_error": "In our tests HSE06 closed several narrow gaps, of up to 0.3 eV, and an optical one of 0.75 eV. A zero can also be false where the real crystal has a lower symmetry."}, "notes": ["The calculation keeps the crystal's symmetry, so it could miss a gap that needs orbitals or charges to order, or atoms to pair."], "structure": {"origin_choice": 2, "cell": {"a": 4.299, "c": 8.868}, "sites": [["Mg", "4a", 0, 0.75, 0.125], ["Nb", "4b", 0, 0.25, 0.375], ["N", "8e", 0, 0.25, 0.1232]], "relaxed_in": "r²SCAN", "starting_structure": "a calculated one from the Open Quantum Materials Database"}, "values": {"band_gap_eV": 0.0}, "ground_state": {"method": "r²SCAN", "program": "dft", "energy_above_hull_meV_per_atom": 63, "band_gap_eV": 0.0, "magnetic_order": "none"}, "run_times": {"this_property": ["HSE06 single point with band energies (8 atoms, 243 k-points, bands at 6 k-points): 17 s on 16 vCPUs (AMD EPYC).", "HSE06 single point (8 atoms, 243 k-points): 12 s on 16 vCPUs (AMD EPYC).", "Together these used 7.7 vCPU-minutes."]}}